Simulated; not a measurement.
{"material": "Si₀.₆₂₅Ge₀.₃₇₅/Si₀.₉₆₈₇₅Sn₀.₀₃₁₂₅ on Ge(001)", "family": "junctions of silicon, germanium and tin", "design": {"substrate": "Ge", "face": "001", "first": "Si0.625Ge0.375", "second": "Si0.96875Sn0.03125"}, "junction": "Si₀.₆₂₅Ge₀.₃₇₅/Si₀.₉₆₈₇₅Sn₀.₀₃₁₂₅ on Ge(001)", "substrate": "Ge", "face": "001", "method": "VASP. Each layer is strained to the substrate's lattice and relaxed in r²SCAN+rVV10. Its band edges are HSE06's, plus the shift that spin–orbit coupling gives the valence edge in r²SCAN. A superlattice of the two, relaxed in r²SCAN, lines them up. An alloy's conduction edge is the centre of its lowest unfolded valley. Its valence edge comes from the centre of its cell's three top levels, split again by the standard three-band formula, with its parents' calculated splitting under this strain and the cell's own strength of spin–orbit coupling.", "check_against_measurements": {"summary": "Against 19 measured junctions on (001), the barrier for holes missed by 0.10 eV on average, which passed narrowly. Most were measured by only one laboratory each, 17 have pure silicon as one side, and only three differ in tin, by up to 10%. The four barriers for electrons all join silicon to alloys with at most 35% germanium, so those in germanium-rich or tin alloys are unchecked, as are junctions of germanium with its tin alloys, the (110) face and the gaps.", "properties": {"barrier for holes": {"bar": "met", "least_change_taken_as_resolved": "0.2 eV"}, "barrier for electrons": {"bar": "missed, with only four measured junctions against the six needed, though those were 0.05 eV off on average", "least_change_taken_as_resolved": "0.2 eV"}}}, "limits": "The atoms are at rest and the interfaces abrupt. Each layer is taken as coherent and uniform, whether or not it could be grown so. This method's gaps are mostly too small, by up to about 0.3 eV in cubic III–V compounds, 0.5 in cubic II–VI ones and 0.9 in ZnO, so it can close a narrow gap that is really open. Against the centre of the top levels in cells of 256 atoms, in r²SCAN without spin–orbit coupling, an alloy's valence edge was mostly within 0.04 eV, but up to 0.12 too low in alloys of very unlike anions, whose highest, partly localised level lay up to 0.18 above it. The small cell also mixes the valleys, so the conduction edge can lie 0.3 eV above the cell's lowest level, and is then uncertain by about 0.1.", "definition": "A barrier is the step in energy that a carrier meets in passing from the first layer into the second, as the mean of the superlattice's two interfaces. For electrons it is the second layer's conduction edge less the first's, and for holes the first layer's valence edge less the second's.", "barriers_eV": {"HSE06": {"electrons": -0.237, "holes": 0.127}, "HSE06 with spin–orbit coupling": {"electrons": -0.237, "holes": 0.135}}, "alignment_as_calculated": "of type II, with electrons in the second layer and holes in the first, whose edges lie 0.37 eV apart, though its smaller barrier is near enough to zero for the method's error to change the type", "first_layer": {"material": "Si0.625Ge0.375", "cell": "one special quasirandom structure of 32 atoms", "unstrained_a_by_Vegards_law_A": 5.514, "mean_strain_in_plane_percent": 2.47, "strain_along_growth_axis_percent": -2.09, "mean_tensile_stress_in_plane_GPa": 4.1, "mean_bond_lengths_A": {"Ge–Ge": 2.461, "Si–Ge": 2.419, "Si–Si": 2.384}, "band_gap_eV": {"HSE06": 0.614, "HSE06 with spin–orbit coupling": 0.602}, "HSE06_valleys_above_conduction_edge_eV": {"Δ": [0.44, 0.43, 0.0], "X": [0.53, 0.51, 0.18], "L": [0.66, 0.67, 0.66, 0.66], "Γ": [1.73]}, "splitting_of_top_two_valence_bands_from_its_parents_under_this_strain_eV": 0.281, "small_cells_own_highest_level_above_the_valence_edge_eV": -0.002, "structure_before_relaxing": {"cell_A": [[7.99, 0.0, 0.0], [0.0, 7.99, 0.0], [0.0, 0.0, 10.778]], "symbols": ["Si", "Si", "Si", "Si", "Si", "Si", "Si", "Ge", "Si", "Si", "Si", "Si", "Si", "Si", "Ge", "Ge", "Ge", "Si", "Si", "Si", "Ge", "Si", "Ge", "Ge", "Ge", "Ge", "Ge", "Si", "Ge", "Ge", "Si", "Si"], "positions_A": [[0.0, 0.0, 0.674], [1.998, 0.0, 2.021], [1.998, 1.998, 3.368], [0.0, 1.998, 4.716], [0.0, 0.0, 6.063], [1.998, 0.0, 7.41], [1.998, 1.998, 8.757], [0.0, 1.998, 10.105], [0.0, 3.995, 0.674], [1.998, 3.995, 2.021], [1.998, 5.993, 3.368], [0.0, 5.993, 4.716], [0.0, 3.995, 6.063], [1.998, 3.995, 7.41], [1.998, 5.993, 8.757], [0.0, 5.993, 10.105], [3.995, 0.0, 0.674], [5.993, 0.0, 2.021], [5.993, 1.998, 3.368], [3.995, 1.998, 4.716], [3.995, 0.0, 6.063], [5.993, 0.0, 7.41], [5.993, 1.998, 8.757], [3.995, 1.998, 10.105], [3.995, 3.995, 0.674], [5.993, 3.995, 2.021], [5.993, 5.993, 3.368], [3.995, 5.993, 4.716], [3.995, 3.995, 6.063], [5.993, 3.995, 7.41], [5.993, 5.993, 8.757], [3.995, 5.993, 10.105]]}, "structure_after_relaxing": {"cell_A": [[7.99, 0.0, 0.0], [0.0, 7.99, 0.0], [0.0, 0.0, 10.797]], "symbols": ["Si", "Si", "Si", "Si", "Si", "Si", "Si", "Ge", "Si", "Si", "Si", "Si", "Si", "Si", "Ge", "Ge", "Ge", "Si", "Si", "Si", "Ge", "Si", "Ge", "Ge", "Ge", "Ge", "Ge", "Si", "Ge", "Ge", "Si", "Si"], "positions_A": [[0.008, 0.004, 0.729], [1.972, -0.007, 2.062], [1.987, 1.993, 3.374], [0.004, 1.99, 4.73], [0.008, -0.002, 6.07], [1.971, 0.024, 7.406], [1.982, 1.993, 8.725], [0.039, 1.991, 10.151], [0.029, 3.993, 0.702], [1.972, 4.003, 2.059], [1.983, 5.997, 3.38], [0.038, 5.998, 4.751], [0.028, 3.995, 6.043], [1.971, 3.97, 7.405], [2.008, 5.997, 8.746], [-0.019, 6.001, 10.157], [3.988, -0.022, 0.706], [6.019, 0.025, 2.043], [6.003, 1.972, 3.4], [3.991, 1.988, 4.676], [3.986, 0.003, 6.061], [6.018, -0.029, 7.402], [6.009, 1.972, 8.751], [3.959, 1.99, 10.093], [3.966, 4.019, 0.676], [6.019, 3.968, 2.04], [6.008, 6.018, 3.408], [3.959, 6.0, 4.698], [3.964, 3.99, 6.032], [6.018, 4.026, 7.401], [5.982, 6.019, 8.773], [4.012, 6.002, 10.101]]}}, "second_layer": {"material": "Si0.96875Sn0.03125", "cell": "one special quasirandom structure of 32 atoms", "unstrained_a_by_Vegards_law_A": 5.466, "mean_strain_in_plane_percent": 3.37, "strain_along_growth_axis_percent": -2.56, "mean_tensile_stress_in_plane_GPa": 5.5, "mean_bond_lengths_A": {"Si–Si": 2.392, "Si–Sn": 2.549}, "band_gap_eV": {"HSE06": 0.503, "HSE06 with spin–orbit coupling": 0.5}, "HSE06_valleys_above_conduction_edge_eV": {"Δ": [0.55, 0.55, 0.0], "X": [0.66, 0.66, 0.19], "L": [1.04, 1.04, 1.04, 1.04], "Γ": [2.24]}, "splitting_of_top_two_valence_bands_from_its_parents_under_this_strain_eV": 0.4, "small_cells_own_highest_level_above_the_valence_edge_eV": -0.036, "structure_before_relaxing": {"cell_A": [[7.99, 0.0, 0.0], [0.0, 7.99, 0.0], [0.0, 0.0, 10.597]], "symbols": ["Si", "Si", "Si", "Si", "Si", "Si", "Si", "Si", "Si", "Si", "Si", "Si", "Si", "Si", "Si", "Si", "Si", "Si", "Si", "Si", "Si", "Si", "Si", "Si", "Si", "Si", "Si", "Si", "Si", "Sn", "Si", "Si"], "positions_A": [[0.0, 0.0, 0.662], [1.998, 0.0, 1.987], [1.998, 1.998, 3.312], [0.0, 1.998, 4.636], [0.0, 0.0, 5.961], [1.998, 0.0, 7.285], [1.998, 1.998, 8.61], [0.0, 1.998, 9.935], [0.0, 3.995, 0.662], [1.998, 3.995, 1.987], [1.998, 5.993, 3.312], [0.0, 5.993, 4.636], [0.0, 3.995, 5.961], [1.998, 3.995, 7.285], [1.998, 5.993, 8.61], [0.0, 5.993, 9.935], [3.995, 0.0, 0.662], [5.993, 0.0, 1.987], [5.993, 1.998, 3.312], [3.995, 1.998, 4.636], [3.995, 0.0, 5.961], [5.993, 0.0, 7.285], [5.993, 1.998, 8.61], [3.995, 1.998, 9.935], [3.995, 3.995, 0.662], [5.993, 3.995, 1.987], [5.993, 5.993, 3.312], [3.995, 5.993, 4.636], [3.995, 3.995, 5.961], [5.993, 3.995, 7.285], [5.993, 5.993, 8.61], [3.995, 5.993, 9.935]]}, "structure_after_relaxing": {"cell_A": [[7.99, 0.0, 0.0], [0.0, 7.99, 0.0], [0.0, 0.0, 10.652]], "symbols": ["Si", "Si", "Si", "Si", "Si", "Si", "Si", "Si", "Si", "Si", "Si", "Si", "Si", "Si", "Si", "Si", "Si", "Si", "Si", "Si", "Si", "Si", "Si", "Si", "Si", "Si", "Si", "Si", "Si", "Sn", "Si", "Si"], "positions_A": [[0.02, -0.0, 0.694], [1.998, -0.0, 1.997], [1.998, 1.978, 3.301], [0.02, 1.983, 4.633], [0.005, 0.0, 5.992], [1.998, 0.0, 7.323], [1.998, 1.993, 8.654], [0.015, 1.977, 10.013], [-0.002, 3.995, 0.665], [1.998, 3.995, 1.992], [1.998, 6.012, 3.301], [0.02, 6.008, 4.633], [0.116, 3.995, 5.899], [1.998, 3.995, 7.32], [1.998, 5.997, 8.654], [0.015, 6.013, 10.013], [3.975, -0.0, 0.694], [5.993, 0.0, 2.002], [5.993, 2.0, 3.329], [3.975, 1.983, 4.633], [3.991, 0.0, 5.992], [5.993, -0.0, 7.326], [5.993, 1.881, 8.747], [3.98, 1.977, 10.013], [3.997, 3.995, 0.665], [5.993, 3.995, 1.997], [5.993, 5.991, 3.329], [3.975, 6.008, 4.633], [3.879, 3.995, 5.899], [5.993, 3.995, 7.323], [5.993, 6.109, 8.747], [3.98, 6.013, 10.013]]}}, "superlattice_before_relaxing": {"cell_A": [[7.99, 0.0, 0.0], [0.0, 7.99, 0.0], [0.0, 0.0, 32.173]], "symbols": ["Si", "Si", "Si", "Si", "Si", "Si", "Si", "Ge", "Si", "Si", "Si", "Si", "Si", "Si", "Ge", "Ge", "Ge", "Si", "Si", "Si", "Ge", "Si", "Ge", "Ge", "Ge", "Ge", "Ge", "Si", "Ge", "Ge", "Si", "Si", "Si", "Si", "Si", "Si", "Si", "Si", "Si", "Si", "Ge", "Si", "Si", "Si", "Ge", "Ge", "Ge", "Si", "Si", "Si", "Si", "Si", "Si", "Si", "Si", "Si", "Si", "Si", "Si", "Si", "Si", "Si", "Si", "Si", "Si", "Si", "Si", "Si", "Si", "Si", "Si", "Si", "Si", "Si", "Si", "Si", "Si", "Sn", "Si", "Si", "Si", "Si", "Si", "Si", "Si", "Si", "Si", "Si", "Si", "Si", "Si", "Si", "Si", "Si", "Si", "Si"], "positions_A": [[0.008, 0.004, 0.729], [1.972, 7.983, 2.062], [1.987, 1.993, 3.374], [0.004, 1.99, 4.73], [0.008, 7.988, 6.07], [1.971, 0.024, 7.406], [1.982, 1.993, 8.725], [0.039, 1.991, 10.151], [0.029, 3.993, 0.702], [1.972, 4.003, 2.059], [1.983, 5.997, 3.38], [0.038, 5.998, 4.751], [0.028, 3.995, 6.043], [1.971, 3.97, 7.405], [2.008, 5.997, 8.746], [7.971, 6.001, 10.157], [3.988, 7.968, 0.706], [6.019, 0.025, 2.043], [6.003, 1.972, 3.4], [3.991, 1.988, 4.676], [3.986, 0.003, 6.061], [6.018, 7.962, 7.402], [6.009, 1.972, 8.751], [3.959, 1.99, 10.093], [3.966, 4.019, 0.676], [6.019, 3.968, 2.04], [6.008, 6.018, 3.408], [3.959, 6.0, 4.698], [3.964, 3.99, 6.032], [6.018, 4.026, 7.401], [5.982, 6.019, 8.773], [4.012, 6.002, 10.101], [0.008, 0.004, 11.526], [1.972, 7.983, 12.859], [1.987, 1.993, 14.171], [0.004, 1.99, 15.527], [0.029, 3.993, 11.499], [1.972, 4.003, 12.856], [1.983, 5.997, 14.177], [0.038, 5.998, 15.548], [3.988, 7.968, 11.503], [6.019, 0.025, 12.84], [6.003, 1.972, 14.197], [3.991, 1.988, 15.473], [3.966, 4.019, 11.473], [6.019, 3.968, 12.837], [6.008, 6.018, 14.205], [3.959, 6.0, 15.495], [0.02, 0.0, 16.889], [1.998, 0.0, 18.193], [1.998, 1.978, 19.496], [0.02, 1.983, 20.829], [0.005, 0.0, 22.187], [1.998, 0.0, 23.518], [1.998, 1.993, 24.85], [0.015, 1.977, 26.208], [7.988, 3.995, 16.861], [1.998, 3.995, 18.188], [1.998, 6.012, 19.496], [0.02, 6.008, 20.829], [0.116, 3.995, 22.095], [1.998, 3.995, 23.515], [1.998, 5.997, 24.85], [0.015, 6.013, 26.208], [3.975, 0.0, 16.889], [5.993, 0.0, 18.198], [5.993, 2.0, 19.525], [3.975, 1.983, 20.829], [3.991, 0.0, 22.187], [5.993, 0.0, 23.522], [5.993, 1.881, 24.942], [3.98, 1.977, 26.208], [3.997, 3.995, 16.861], [5.993, 3.995, 18.193], [5.993, 5.991, 19.525], [3.975, 6.008, 20.829], [3.879, 3.995, 22.095], [5.993, 3.995, 23.519], [5.993, 6.109, 24.942], [3.98, 6.013, 26.208], [0.02, 0.0, 27.541], [1.998, 0.0, 28.844], [1.998, 1.978, 30.148], [0.02, 1.983, 31.48], [7.988, 3.995, 27.512], [1.998, 3.995, 28.839], [1.998, 6.012, 30.148], [0.02, 6.008, 31.48], [3.975, 0.0, 27.541], [5.993, 0.0, 28.849], [5.993, 2.0, 30.176], [3.975, 1.983, 31.48], [3.997, 3.995, 27.512], [5.993, 3.995, 28.844], [5.993, 5.991, 30.176], [3.975, 6.008, 31.48]]}, "superlattice_after_relaxing": {"cell_A": [[7.99, 0.0, 0.0], [0.0, 7.99, 0.0], [0.0, 0.0, 32.173]], "symbols": ["Si", "Si", "Si", "Si", "Si", "Si", "Si", "Ge", "Si", "Si", "Si", "Si", "Si", "Si", "Ge", "Ge", "Ge", "Si", "Si", "Si", "Ge", "Si", "Ge", "Ge", "Ge", "Ge", "Ge", "Si", "Ge", "Ge", "Si", "Si", "Si", "Si", "Si", "Si", "Si", "Si", "Si", "Si", "Ge", "Si", "Si", "Si", "Ge", "Ge", "Ge", "Si", "Si", "Si", "Si", "Si", "Si", "Si", "Si", "Si", "Si", "Si", "Si", "Si", "Si", "Si", "Si", "Si", "Si", "Si", "Si", "Si", "Si", "Si", "Si", "Si", "Si", "Si", "Si", "Si", "Si", "Sn", "Si", "Si", "Si", "Si", "Si", "Si", "Si", "Si", "Si", "Si", "Si", "Si", "Si", "Si", "Si", "Si", "Si", "Si"], "positions_A": [[0.002, 0.006, 0.668], [1.965, 7.994, 2.023], [1.979, 1.989, 3.359], [0.003, 1.987, 4.722], [0.008, 7.986, 6.061], [1.97, 0.024, 7.4], [1.981, 1.992, 8.722], [0.042, 1.989, 10.161], [0.026, 3.991, 0.658], [1.964, 3.991, 2.037], [1.98, 6.0, 3.346], [0.041, 6.0, 4.733], [0.03, 3.997, 6.032], [1.971, 3.971, 7.397], [2.008, 5.998, 8.746], [7.972, 6.003, 10.168], [3.994, 7.997, 0.676], [6.026, 0.025, 2.016], [6.011, 1.969, 3.381], [3.992, 1.986, 4.655], [3.986, 0.002, 6.049], [6.018, 7.959, 7.397], [6.01, 1.97, 8.752], [3.955, 1.988, 10.095], [3.967, 3.99, 0.666], [6.026, 3.968, 2.023], [6.01, 6.021, 3.388], [3.956, 6.002, 4.675], [3.963, 3.99, 6.016], [6.019, 4.027, 7.394], [5.983, 6.02, 8.775], [4.012, 6.003, 10.104], [0.011, 0.004, 11.549], [1.977, 7.98, 12.89], [1.995, 2.001, 14.195], [0.001, 1.997, 15.53], [0.032, 3.993, 11.514], [1.978, 4.006, 12.874], [1.99, 5.99, 14.217], [0.023, 5.992, 15.565], [3.985, 7.966, 11.514], [6.013, 0.027, 12.856], [5.994, 1.976, 14.214], [3.994, 1.997, 15.524], [3.964, 4.02, 11.477], [6.014, 3.967, 12.845], [6.001, 6.015, 14.216], [3.973, 5.992, 15.549], [-0.001, 0.006, 16.859], [1.999, 0.006, 18.152], [1.999, 1.969, 19.489], [0.021, 1.978, 20.824], [0.004, -0.001, 22.188], [1.998, -0.0, 23.519], [1.999, 1.993, 24.851], [0.02, 1.974, 26.215], [7.992, 3.988, 16.87], [1.999, 3.989, 18.193], [1.998, 6.021, 19.477], [0.023, 6.012, 20.819], [0.118, 3.996, 22.088], [1.998, 3.996, 23.513], [1.999, 5.998, 24.851], [0.019, 6.016, 26.214], [3.996, 0.004, 16.851], [5.991, 0.002, 18.188], [5.991, 1.997, 19.522], [3.974, 1.978, 20.826], [3.991, -0.001, 22.188], [5.992, -0.001, 23.527], [5.992, 1.879, 24.952], [3.976, 1.974, 26.22], [3.993, 3.99, 16.862], [5.991, 3.993, 18.193], [5.992, 5.993, 19.519], [3.972, 6.012, 20.821], [3.877, 3.996, 22.088], [5.992, 3.996, 23.521], [5.992, 6.112, 24.952], [3.976, 6.016, 26.219], [0.028, -0.001, 27.556], [1.993, -0.002, 28.891], [1.991, 2.003, 30.176], [0.006, 2.0, 31.509], [7.991, 3.996, 27.512], [1.993, 3.998, 28.844], [1.991, 5.988, 30.187], [0.001, 5.991, 31.519], [3.968, -0.001, 27.564], [5.998, -0.0, 28.854], [6.0, 2.001, 30.174], [3.991, 2.0, 31.472], [3.995, 3.996, 27.52], [5.997, 3.996, 28.843], [6.0, 5.99, 30.178], [3.995, 5.992, 31.483]]}, "run_times": ["r²SCAN+rVV10 relaxation of a strained layer in VASP, 2 runs (32 atoms): 864 to 1,120 s each on 16 vCPUs (AMD EPYC, Intel Xeon).", "r²SCAN and HSE06 levels of a strained layer in VASP, 2 runs (32 atoms): 339 to 1,381 s each on 16 vCPUs (AMD EPYC, Intel Xeon).", "r²SCAN levels of a strained layer, without and with spin–orbit coupling, in VASP, 2 runs (32 atoms): 211 to 457 s each on 16 vCPUs (AMD EPYC, Intel Xeon).", "r²SCAN relaxation of the superlattice in VASP (96 atoms): 593 s on 60 vCPUs (AMD EPYC)."]}